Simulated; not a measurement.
{"formula": "TlAgCeBr6", "space_group": "P-31c", "property": "relaxed structure and formation energy", "method": {"name": "r²SCAN+rVV10", "program": "our DFT code", "known_error": "On compounds with a large volume per atom in our tests, it missed measured formation enthalpies by 0.06 eV per atom and volumes by 1.7% on average. Its competing phases and elements may have used any of our builds. Put on one zero, their energies agreed within 0.13 meV per atom in nine of ten, but about one magnetic run in fifty ended in another state."}, "notes": ["A learned potential took the relaxation's first steps, and DFT finished it. No distortion of lower symmetry was looked for, except any that an order of spins or orbitals brings, so the crystal may be unstable against one.", "The values with spin–orbit coupling rest on a further run, with no atom moved. All the others leave it out. In our tests on six compounds, our DFT code and VASP differed by 0.01 eV per atom on average in the coupling's effect on the formation energy.", "The hull is built from a list of measured and predicted phases of these elements, in the same method. Most of those were relaxed by a learned potential and then loosely by DFT, which in a few left the potential's cell as it was.", "In our tests the cohesive energies of 22 transition metals missed by 0.4 eV per atom on average, and a compound carries its elements' errors in proportion.", "Without spin–orbit coupling, which lowers free atoms of Tl, Pb, Bi and Po, the cohesive energy is too high.", "The formation energy is relative to hcp Tl, fcc Ag, fcc Ce and solid Br₂.", "Our list of phases has no other structure of this formula, so none was compared.", "r²SCAN leaves the 4f electron of trivalent Ce at the Fermi level, which can make an insulator a metal. A partly filled 4f shell has several states in r²SCAN, and a calculation can end in one that is up to 0.1 eV per atom above the lowest.", "r²SCAN+rVV10 puts Cu's and Ag's filled d levels too high, so such a compound's gap is typically 1 to 2 eV too narrow, and can close."], "caution": "Some of these results are doubtful; see the notes after them.", "structure": {"cell": {"a": 7.189, "c": 13.942}, "sites": [["Tl", "2b", 0, 0, 0], ["Ag", "2c", "1/3", "2/3", 0.25], ["Ce", "2d", "2/3", "1/3", 0.25], ["Br", "12i", 0.0048, 0.3679, 0.6317]], "relaxed_in": "r²SCAN+rVV10", "before_relaxation": {"source": "a calculated one from the Alexandria database", "space_group": "P-31c", "cell": {"a": 7.295, "c": 14.671}, "sites": [["Tl", "2b", 0, 0, 0], ["Ag", "2c", "1/3", "2/3", 0.25], ["Ce", "2d", "2/3", "1/3", 0.25], ["Br", "12i", 0.0086, 0.366, 0.6377]]}}, "values": {"formation_energy_eV_per_atom": -1.271, "energy_above_hull_meV_per_atom": 41, "cohesive_energy_eV_per_atom": 3.36, "band_gap_eV": 0.49, "gap_is_direct": true, "least_direct_gap_eV": 0.49, "density_g_per_cm3": 4.96, "volume_Å3_per_atom": 34.67, "magnetic_order": "none", "formation_energy_with_spin_orbit_eV_per_atom": -1.252, "band_gap_with_spin_orbit_eV": 0.42, "least_direct_gap_with_spin_orbit_eV": 0.42, "dimensions_of_bonding": 3, "is_polar": false, "nearest_neighbours_Å": {"Ce–Br": 2.8, "Ag–Br": 2.84, "Tl–Br": 3.21}, "neighbours": {"Tl": "6 Br at 3.21 Å [TlBr₆ octahedron]", "Ag": "6 Br at 2.84 Å [AgBr₆ octahedron, angles 84 to 97°]", "Ce": "6 Br at 2.80 Å [CeBr₆ octahedron, angles 86 to 97°]", "Br": "1 Ce at 2.80 Å, 1 Ag at 2.84 Å and 1 Tl at 3.21 Å"}, "lowest_mixture_of_other_formulas": [{"formula": "CeBr3", "space_group": "P6_3/m", "share_of_atoms": 0.311, "formation_energy_eV_per_atom": -2.185, "structure_is_from": "the Materials Project"}, {"formula": "Tl2CeBr5", "space_group": "Pnma", "share_of_atoms": 0.267, "formation_energy_eV_per_atom": -1.604, "structure_is_from": "Alexandria"}, {"formula": "Ag5Br6", "space_group": "C2/m", "share_of_atoms": 0.244, "formation_energy_eV_per_atom": -0.418, "structure_is_from": "Alexandria"}, {"formula": "TlBr3", "space_group": "C2/m", "share_of_atoms": 0.178, "formation_energy_eV_per_atom": -0.577, "structure_is_by_analogy": true}], "energy_above_that_mixture_meV_per_atom": 41}, "notes_on_the_results": {"notes": ["With a gap as narrow as this crystal's, r²SCAN+rVV10 can put the wrong valley lowest, as it does in Ge.", "Through its 6 Br, Tl shares corners with 6 Ag and 6 Ce. Through its 6 Br, Ag shares edges with 3 Ce, and corners with 6 Tl. Through its 6 Br, Ce shares edges with 3 Ag, and corners with 6 Tl.", "No moments survive from a start with parallel spins.", "The band gap is direct, at a point near k = (0.34, 0.33, 0.43). The conduction bands are as low at Γ, to within 0.01 eV. Here k is in the reciprocal axes of the conventional cell.", "Spin–orbit coupling changes the gap by at most a third, and on average narrows the direct gaps by under a third of the least one, so the bands are taken not to be inverted by it.", "Its Ce comes out tetravalent, with no moment, which is doubtful in a compound without N, O, F or Cl: in our tests Ce was trivalent in all 30 such compounds that had a gap and a measured structure, though most of their formulas ask for that. So the real crystal, if it exists, may have moments on Ce, and then a narrower gap or none, whatever the method's usual error."]}, "run_times": {"relaxation_and_ground_state": ["The learned potential PET-MAD, first guess at the structure, which DFT may not use (18 atoms): 14 s on 4 vCPUs (AMD EPYC).", "Our DFT code, r²SCAN+rVV10 single point, 2 runs (18 atoms): 16 s (32 k-points, spin-polarised) and 25 s (96 k-points) on 16 vCPUs (Intel Xeon).", "Our DFT code, r²SCAN+rVV10 single point (18 atoms, 32 k-points): 31 s on 4 vCPUs (Intel Xeon).", "Our DFT code, r²SCAN+rVV10 relaxation, 2 runs (18 atoms): 19 s (75 k-points, 2 steps) and 21 s (32 k-points, 8 steps) on 16 vCPUs (Intel Xeon).", "Our DFT code, r²SCAN+rVV10 single point with band energies, 3 runs (18 atoms, 48 k-points): from 16 s (bands at 16 k-points) to 28 s (bands at 36 k-points) on 16 vCPUs (Intel Xeon), summing to 66 s.", "Our DFT code, r²SCAN+rVV10+SOC single point with band energies, 2 runs (18 atoms, 32 k-points): 26 s (with a search for the band edges over many further k-points) and 43 s (bands at 10 k-points) on 16 vCPUs (Intel Xeon).", "Together these used 61 vCPU-minutes."]}}